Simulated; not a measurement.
{"formula": "Ni3(O2)4", "space_group": "R-3", "property": "surface energy and work function", "of": {"face": "(1 1 -2 0)", "terminations": ["NiO2 (out of Ni2O2), with O at 1.05 Å beneath it as cut", "O, with Ni (out of Ni2O2) at 0.54 Å and O at 1.09 Å beneath it as cut"]}, "method": {"name": "r²SCAN on a slab", "program": "dft", "known_error": "In our r²SCAN tests on four faces of Fe and Ni, work functions were 0.25 to 1.0 eV too low, and Fe's mean surface energy matched measurement; other magnets' are untested."}, "notes": ["The slab was started in the crystal's magnetic order, and no other was tried at the face.", "The surface stress is rough: in our test on one face of a metal, it went from 0.8 to 1.9 N/m with the mesh and the thickness.", "The moments are sizes, for each element's outermost atoms, however deep those lie. Each is within a sphere whose radius is about 0.4 of its atom's shortest bond, so a change in that bond at the face changes the value by that alone.", "The cut isn't flat, but goes round some atoms.", "The cut breaks 19.7 Ni–O (1.97 to 2.00 Å) bonds per nm², for the two new faces together.", "The slab's two sides differ, so its energy and stress are their means, and any pair of numbers is in the order of the terminations.", "The slab's atoms weren't shaken in DFT, so any distortion that orders the orbitals at the face may have been missed. In our tests with a U on six faces whose ions have a choice of orbitals, shaking lowered two surface energies, by 12 and 23%.", "The slab is bare and stoichiometric. A learned potential (PET-OMat) chose its cut and starting positions, from which r²SCAN relaxed it, with its middle held. A reconstruction may have been missed, and no other thickness was tried.", "The remaining notes are on the crystal's structure and ground state.", "Without a U, r²SCAN can turn an insulating oxide or halide with moments into a metal.", "r²SCAN can give a metal moments that are too large, or that the real one lacks, and can choose the wrong order."], "caution": "Some of these results are doubtful; see the notes after them.", "values": {"mean_surface_energy_J_per_m2": 1.24, "work_function_eV": [5.33, 5.6], "mean_tensile_surface_stress_averaged_over_directions_N_per_m": 0.8, "outer_atoms_move_out_from_slab_middle_A": [{"O": {"least": 0.0, "greatest": 0.32}, "Ni": -0.12}, {"O": 0.07}], "moment_within_spheres_of_topmost_atoms_μB": [{"Ni": 1.35}, {"Ni": 1.48}], "their_moment_within_spheres_in_the_crystal_μB": [{"Ni": 1.29}, {"Ni": 1.29}]}, "structure": {"cell": {"a": 6.619, "c": 7.949}, "sites": [["Ni", "9d", 0.5, 0, 0.5], ["O", "6c", 0, 0, 0.0917], ["O", "18f", 0.0493, 0.4332, 0.026]], "relaxed_in": "r²SCAN", "starting_structure": "a calculated one from the Open Quantum Materials Database", "slab": {"atoms": 44, "thickness_A": 13.2, "surface_cell": {"a": 4.66, "b": 6.53, "gamma": 91.1}}}, "ground_state": {"method": "r²SCAN", "program": "dft", "energy_above_hull_meV_per_atom": 182, "magnetic_order": "ferrimagnetic"}, "notes_on_the_results": {"notes": ["In r²SCAN+U (U = 2.4 eV on Ni) the crystal is a metal. Here it's relaxed and cut without the U, which our slabs keep only for closed shells, or for magnets with a clear gap. The slab's d or f electrons may still have settled in other orbitals than the crystal's, which isn't checked directly.", "Another cut of this face gives 1.3 J/m², as the mean of its two sides.", "The remaining notes are on the crystal's structure and ground state.", "In its magnetic order, a distortion strains the crystal by up to 0.2%, which is averaged out in the structure that is given."]}, "run_times": {"this_property": ["The learned potential PET-OMat, first guess at the structure, which DFT may not use (11 atoms): 8 s on 4 vCPUs (Intel Xeon).", "The learned potential PET-OMat, screening and relaxations of candidate slabs, 3 runs (at most 96 atoms): from 2.3 min (1 face) to 6.0 min (12 faces) on 16 vCPUs (AMD EPYC), summing to 13 min.", "r²SCAN relaxation in a fixed cell (33 atoms, 64 k-points, spin-polarised, cell with vacuum, 6 steps): 8 s on one H100 GPU.", "r²SCAN relaxation in a fixed cell, 3 runs (spin-polarised, cell with vacuum): from 4.0 min (88 atoms, 25 k-points, 7 steps) to 6.9 min (44 atoms, 48 k-points, 9 steps) on 16 vCPUs (AMD EPYC), summing to 16 min.", "r²SCAN single point, 2 runs (spin-polarised): 5 s (11 atoms, 2,016 k-points) and 9 s (33 atoms, 144 k-points, cell with vacuum) on one H100 GPU.", "r²SCAN single point, 5 runs (spin-polarised): from 48 s (11 atoms, 2,160 k-points) to 6.4 min (88 atoms, 49 k-points, cell with vacuum) on 16 vCPUs (AMD EPYC), summing to 20 min.", "Together these used 13 vCPU-hours and 22 s of an H100.", "These runs were for 4 cuts of its faces together."]}}